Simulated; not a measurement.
{"material": "NiAl on BP(001)", "family": "semiconductors under one contact", "design": {"semiconductor": "BP", "face": "(001)", "contact": "NiAl"}, "name": "NiAl on BP(001)", "semiconductor": "BP", "semiconductor_face": "(001)", "contact": "NiAl", "contact_structure": "CsCl type", "contact_space_group": "Pm-3m", "spin": "none, so any magnetic order is left out", "terminating_element": null, "segregated_element": null, "method": "Periodic cells of alternating semiconductor and contact, each with two interfaces and its own orientation of the contact, which takes the strain. The learned potential PET-MAD chose each cell's endings and arrangement. Our DFT code then relaxed all but the semiconductor's middle in r²SCAN (PAW, 480 eV). A barrier joins r²SCAN's Fermi level to the bulk's HSE06 band edges through the electrostatic potential in that middle, with spin–orbit coupling in the valence edge. It and the interface energy are means of the cell's two interfaces. The interface energy is against the bulk semiconductor and the strained contact, whose strain energy is the learned potential's, at the chemical potentials given, which are in the middle of any range that is left free, and against the pure element for any added atoms. That with no reservoir has each cell at the potentials that favour it least, of those that the two crystals allow. A relaxation has settled once its forces are under 0.12 eV/Å and the next step promises under 0.03 eV, or once they are under 0.35 eV/Å and two steps have gained under 0.03 eV.", "check_against_measurements": {"summary": "The calculated electron barriers were compared with 84 published values, for cleanly laid metals and a few silicides on 16 semiconductors, and their difference between two semiconductors under one contact was 0.42 eV off (root mean square), or 0.38 eV without two partly finished cases. Diamond, SiC, GaN and ZnO were then set aside, as their barriers had been 0.6 to 1.2 eV off in separate checks of changing the contact, and on the other eleven it was 0.30 eV off, against 0.58 eV for predicting none, with barriers that were 0.16 eV too low on average, and nearly 0.4 eV on ZnS, ZnTe and CdTe. The difference between two contacts on one III–V crystal was worse than predicting none, and so was that between two nitrides or other such compounds on Si or Ge. On Ge, counting a later comparison, six of the seven contacts that were calculated under 0.35 eV measure 0.49 to 0.60. The ordered alloys, InAs, GaSb, AlSb, AlP, BP, BAs, BeTe, CdSe, the polar faces of CdS, compound contacts on any of these but Si and Ge, hole barriers, interface energies and the effect of changing the face are unchecked.", "properties": {"electron barrier": {"bar": "missed, with an error in a change of 0.42 eV, against a bar of 0.40 and 1.50 for predicting no change, once two partly finished cases are counted", "least_change_taken_as_resolved": "0.45 eV"}}, "failed": {"a barrier's change between two contacts on one III–V crystal": "an error in a change of 0.22 eV, against a bar of 0.40 and 0.17 for predicting no change", "a barrier's change between two nitrides or other such compounds on Si or Ge": "an error in a change of 0.36 eV, against a bar of 0.40 and 0.26 for predicting no change"}}, "notes": ["with one cell, the barrier is that of the arrangement found, and another search could give a different one", "every interface is clean and at 0 K; the search lets the outer 3 to 4 Å of each crystal mix, which for a reactive metal can take up most or all of the contact, as that may be only 11 Å thick", "the search is short and can miss the lowest arrangement, and the barriers have no image lowering or band bending", "the k-mesh is shifted to leave out the zone's centre, so states at a band's very edge aren't sampled; a negative barrier means that the Fermi level lies in the band, and its size is rough", "VASP supplied the band edges' small steps from the k-mesh to the true extrema, and the spin–orbit shift"], "caution": "Some of these results are doubtful; see the notes after them.", "electron_barrier_eV": 1.31, "hole_barrier_eV": 0.64, "hse06_band_gap_eV": 1.95, "interface_energy_J_per_m2": 1.7, "interface_energy_with_no_reservoir_J_per_m2": 2.48, "values_are": "means over the cells", "cells_without_a_result": 0, "barrier_standard_error_eV": 0.14, "barrier_standard_error_is": "from the 0.14 eV by which such a contact's cells usually scatter", "chemical_potentials_against_the_elements_eV": {"B": -0.48, "P": -0.48, "Ni": -0.68, "Al": -0.68}, "cells": [{"contact_face": "(100)", "contact_strains_percent": [0.1, 0.1], "area_angstrom2": 41.1, "formula": "Al20B36Ni23P40", "electron_barrier_eV": 1.31, "hole_barrier_eV": 0.64, "interface_energy_J_per_m2": 1.7, "k_mesh": [4, 4, 1], "largest_force_eV_per_angstrom": 0.037, "relaxation_settled": true, "thickest_mixed_layer_angstrom": 0.0, "contact_atoms": 43, "contact_atoms_over_3.6_angstrom_from_the_semiconductors": 25, "structure_from_the_learned_potential": {"lattice_angstrom": [[6.409, 0.0, 0.0], [0.0, 6.409, 0.0], [-2.623, -0.434, 34.949]], "species": ["Ni", "Ni", "Ni", "Ni", "Ni", "Al", "Al", "Al", "Al", "Al", "Ni", "Ni", "Ni", "Ni", "P", "P", "P", "P", "B", "B", "B", "B", "P", "P", "P", "P", "B", "B", "B", "B", "P", "P", "P", "P", "B", "B", "B", "B", "P", "P", "P", "P", "B", "B", "B", "B", "P", "P", "P", "P", "B", "B", "B", "B", "P", "P", "P", "P", "B", "B", "B", "B", "P", "P", "P", "P", "B", "B", "B", "B", "P", "P", "P", "P", "B", "B", "B", "B", "P", "P", "P", "P", "B", "B", "B", "B", "P", "P", "P", "P", "Ni", "Ni", "Ni", "Ni", "Al", "Al", "Al", "Al", "Al", "Ni", "Ni", "Ni", "Ni", "Ni", "Al", "Al", "Al", "Al", "Al", "Ni", "Ni", "Ni", "Ni", "Ni", "Al", "Al", "Al", "Al", "Al"], "cartesian_positions_angstrom": [[3.016, 0.89, -14.642], [1.745, 3.46, -14.641], [0.488, 6.026, -14.631], [4.293, 4.723, -14.607], [5.539, 2.142, -14.604], [6.201, 4.058, -13.232], [4.921, 0.209, -13.226], [1.108, 1.537, -13.151], [3.632, 2.767, -13.138], [2.448, 5.477, -13.132], [1.704, 3.576, -12.051], [0.485, 6.023, -11.879], [4.483, 4.683, -11.752], [5.447, 1.973, -11.748], [4.874, 0.101, -10.408], [1.589, 0.452, -10.167], [4.791, 3.245, -10.139], [1.602, 2.752, -10.106], [3.239, 0.059, -9.169], [6.403, 0.054, -9.087], [3.201, 3.132, -9.032], [6.403, 3.173, -9.028], [3.195, 4.826, -8.024], [0.03, 4.831, -7.987], [3.242, 1.571, -7.889], [6.361, 1.595, -7.876], [4.809, 4.816, -6.854], [1.617, 4.832, -6.832], [1.601, 1.591, -6.795], [4.801, 1.593, -6.737], [1.604, -0.003, -5.663], [1.608, 3.217, -5.689], [4.806, -0.019, -5.658], [4.803, 3.224, -5.673], [3.203, 3.214, -4.537], [3.205, -0.007, -4.528], [6.412, 3.214, -4.542], [6.41, -0.009, -4.529], [3.205, 4.807, -3.399], [3.205, 1.602, -3.399], [6.409, 4.807, -3.399], [6.409, 1.602, -3.399], [4.807, 1.602, -2.266], [4.807, 4.807, -2.266], [1.602, 1.602, -2.266], [1.602, 4.807, -2.266], [4.807, 3.205, -1.133], [4.807, 0.0, -1.133], [1.602, 3.205, -1.133], [1.602, 0.0, -1.133], [0.0, 0.0, 0.0], [0.0, 3.205, 0.0], [3.205, 0.0, 0.0], [3.205, 3.205, 0.0], [0.0, 1.602, 1.133], [0.0, 4.807, 1.133], [3.205, 1.602, 1.133], [3.205, 4.807, 1.133], [1.602, 4.807, 2.266], [1.602, 1.602, 2.266], [4.807, 4.807, 2.266], [4.807, 1.602, 2.266], [1.602, 0.0, 3.399], [1.602, 3.205, 3.399], [4.807, 0.0, 3.399], [4.807, 3.205, 3.399], [3.196, 3.202, 4.538], [3.196, 0.001, 4.543], [0.007, 3.203, 4.529], [0.009, -0.0, 4.53], [3.186, 4.801, 5.674], [3.194, 1.606, 5.689], [0.021, 4.805, 5.658], [0.006, 1.602, 5.664], [4.818, 4.798, 6.737], [4.82, 1.598, 6.796], [1.581, 1.614, 6.833], [1.595, 4.806, 6.856], [4.812, 6.357, 7.876], [4.836, 3.239, 7.89], [1.578, 0.026, 7.988], [1.583, 3.191, 8.026], [3.236, 6.399, 9.029], [3.276, 3.2, 9.033], [6.353, 6.399, 9.085], [6.349, 3.235, 9.169], [3.654, 1.598, 10.106], [3.158, 4.787, 10.143], [5.954, 1.584, 10.163], [6.303, 4.869, 10.404], [4.433, 5.455, 11.745], [1.712, 4.478, 11.753], [0.38, 0.487, 11.882], [2.822, 1.705, 12.046], [0.924, 2.448, 13.137], [3.636, 3.635, 13.134], [4.862, 1.11, 13.153], [6.192, 4.92, 13.229], [2.343, 6.202, 13.231], [4.26, 5.539, 14.605], [1.683, 4.292, 14.609], [0.376, 0.486, 14.64], [2.942, 1.748, 14.636], [5.513, 3.014, 14.646], [6.169, 4.942, 16.058], [3.595, 3.661, 16.057], [1.028, 2.383, 16.057], [4.869, 1.085, 16.05], [2.317, 6.215, 16.044], [4.238, 5.579, 17.479], [1.682, 4.3, 17.476], [5.518, 3.018, 17.497], [2.953, 1.73, 17.451], [0.392, 0.45, 17.472], [6.168, 4.941, 18.896], [3.591, 3.651, 18.905], [1.039, 2.377, 18.895], [4.868, 1.1, 18.901], [2.322, 6.212, 18.892]]}, "structure_relaxed_in_r2scan": {"lattice_angstrom": [[6.409, 0.0, 0.0], [0.0, 6.409, 0.0], [-2.65, -0.417, 34.97]], "species": ["Ni", "Ni", "Ni", "Ni", "Ni", "Al", "Al", "Al", "Al", "Al", "Ni", "Ni", "Ni", "Ni", "P", "P", "P", "P", "B", "B", "B", "B", "P", "P", "P", "P", "B", "B", "B", "B", "P", "P", "P", "P", "B", "B", "B", "B", "P", "P", "P", "P", "B", "B", "B", "B", "P", "P", "P", "P", "B", "B", "B", "B", "P", "P", "P", "P", "B", "B", "B", "B", "P", "P", "P", "P", "B", "B", "B", "B", "P", "P", "P", "P", "B", "B", "B", "B", "P", "P", "P", "P", "B", "B", "B", "B", "P", "P", "P", "P", "Ni", "Ni", "Ni", "Ni", "Al", "Al", "Al", "Al", "Al", "Ni", "Ni", "Ni", "Ni", "Ni", "Al", "Al", "Al", "Al", "Al", "Ni", "Ni", "Ni", "Ni", "Ni", "Al", "Al", "Al", "Al", "Al"], "cartesian_positions_angstrom": [[3.03, 0.893, -14.639], [1.772, 3.451, -14.647], [0.521, 6.022, -14.616], [4.317, 4.715, -14.606], [5.562, 2.134, -14.59], [6.232, 4.048, -13.267], [4.944, 0.2, -13.252], [1.135, 1.545, -13.165], [3.654, 2.779, -13.171], [2.474, 5.464, -13.162], [1.729, 3.576, -12.055], [0.51, 6.025, -11.903], [4.531, 4.676, -11.753], [5.442, 1.944, -11.728], [4.864, 0.098, -10.393], [1.574, 0.443, -10.168], [4.78, 3.231, -10.15], [1.585, 2.764, -10.115], [3.232, 0.063, -9.176], [6.388, 0.052, -9.088], [3.192, 3.14, -9.047], [6.389, 3.172, -9.038], [3.194, 4.829, -8.023], [0.018, 4.829, -7.982], [3.232, 1.578, -7.898], [6.351, 1.599, -7.88], [4.802, 4.815, -6.854], [1.611, 4.829, -6.837], [1.594, 1.591, -6.8], [4.792, 1.591, -6.743], [1.601, -0.003, -5.668], [1.606, 3.214, -5.69], [4.801, -0.019, -5.66], [4.798, 3.221, -5.674], [3.201, 3.213, -4.537], [3.201, -0.007, -4.53], [6.409, 3.214, -4.545], [6.408, -0.009, -4.532], [3.205, 4.807, -3.399], [3.205, 1.602, -3.399], [6.409, 4.807, -3.399], [6.409, 1.602, -3.399], [4.807, 1.602, -2.266], [4.807, 4.807, -2.266], [1.602, 1.602, -2.266], [1.602, 4.807, -2.266], [4.807, 3.205, -1.133], [4.807, 0.0, -1.133], [1.602, 3.205, -1.133], [1.602, 0.0, -1.133], [0.0, 0.0, 0.0], [0.0, 3.205, 0.0], [3.205, 0.0, 0.0], [3.205, 3.205, 0.0], [0.0, 1.602, 1.133], [0.0, 4.807, 1.133], [3.205, 1.602, 1.133], [3.205, 4.807, 1.133], [1.602, 4.807, 2.266], [1.602, 1.602, 2.266], [4.807, 4.807, 2.266], [4.807, 1.602, 2.266], [1.602, 0.0, 3.399], [1.602, 3.205, 3.399], [4.807, 0.0, 3.399], [4.807, 3.205, 3.399], [3.196, 3.2, 4.538], [3.195, -0.001, 4.545], [0.007, 3.2, 4.53], [0.009, -0.003, 4.532], [3.187, 4.797, 5.674], [3.193, 1.604, 5.69], [0.019, 4.8, 5.66], [0.003, 1.6, 5.668], [4.818, 4.79, 6.743], [4.818, 1.592, 6.799], [1.579, 1.608, 6.837], [1.593, 4.8, 6.855], [4.811, 6.349, 7.879], [4.83, 3.229, 7.897], [1.581, 0.016, 7.984], [1.579, 3.19, 8.024], [3.239, 6.384, 9.037], [3.268, 3.188, 9.046], [6.358, 6.385, 9.089], [6.344, 3.23, 9.176], [3.643, 1.582, 10.114], [3.175, 4.774, 10.149], [5.961, 1.571, 10.169], [6.308, 4.858, 10.393], [4.462, 5.447, 11.722], [1.727, 4.523, 11.751], [0.371, 0.509, 11.903], [2.822, 1.724, 12.05], [0.936, 2.46, 13.171], [3.632, 3.649, 13.168], [4.854, 1.135, 13.166], [6.204, 4.933, 13.246], [2.347, 6.228, 13.266], [4.27, 5.563, 14.581], [1.696, 4.303, 14.6], [0.371, 0.506, 14.623], [2.942, 1.764, 14.641], [5.507, 3.026, 14.64], [6.177, 4.958, 16.061], [3.596, 3.677, 16.065], [1.029, 2.398, 16.065], [4.868, 1.094, 16.062], [2.321, 6.227, 16.052], [4.245, 5.587, 17.494], [1.692, 4.318, 17.481], [5.521, 3.038, 17.492], [2.943, 1.739, 17.46], [0.391, 0.461, 17.485], [6.171, 4.949, 18.904], [3.588, 3.659, 18.912], [1.042, 2.393, 18.901], [4.858, 1.116, 18.906], [2.326, 6.219, 18.905]]}}], "notes_on_the_results": {"notes": ["in cell 1 the two interfaces together are rich in the semiconductor's anions, as the search could choose among a face's endings and add atoms; a real contact with fewer to draw on could have another barrier", "the search could add or remove atoms at the chemical potentials given, as if from a reservoir, and the interface energy includes what that gained; had the two crystals been their only source, with pure elements left over, the same cells would give 2.48 J/m², or less if those elements reacted in turn"]}, "run_times": ["structure search with the learned potential PET-MAD (119 atoms): 513 s on 16 vCPUs (Intel Xeon).", "r²SCAN relaxation in our DFT code (119 atoms): 78 s on 16 vCPUs (AMD EPYC).", "r²SCAN single point in our DFT code (119 atoms): 213 s on 16 vCPUs (AMD EPYC)."]}